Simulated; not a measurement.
{"formula": "Cs3Y3PuSe8", "space_group": "R-3m", "property": "magnetic ordering temperature, exchange couplings and magnons", "method": {"name": "r²SCAN+rVV10 fit to collinear orders' energies, with a classical Monte Carlo", "program": "The DFT code and UppASD 6.0.2", "known_error": "Our tests had too few crystals with such spins to give its error."}, "notes": ["These values belong to the calculated collinear order, which may well not be the real one, and another order would have others.", "The couplings are from the energies of collinear orders, with the relaxed crystal held. 6 runs were made, in cells of up to 30 atoms. The k-meshes have 18 to 25 points.", "The Curie–Weiss temperature is much rougher than an ordering temperature, and can have the wrong sign where couplings compete.", "With the same couplings, quantum spins S would have mean-field and Curie–Weiss temperatures (S + 1)/S times as large as these classical ones.", "The remaining notes are on the crystal's structure and ground state.", "A partly filled 5f shell has several states in r²SCAN, and a calculation can end in one that is up to 0.1 eV per atom above the lowest, with another gap and another ranking of the magnetic orders.", "r²SCAN puts the filled 5f levels of plutonium too high and the empty ones too low, so the real gap may be much wider than r²SCAN's.", "r²SCAN+rVV10 can choose the wrong magnetic order, or give one to a crystal that really has none."], "caution": "Some of these results are doubtful; see the notes after them.", "structure": {"cell": {"a": 8.37, "c": 25.184}, "sites": [["Cs", "9d", 0.5, 0, 0.5], ["Y", "9e", 0.5, 0, 0], ["Pu", "3a", 0, 0, 0], ["Se", "6c", 0, 0, 0.2713], ["Se", "18h", 0.1654, 0.8346, 0.0607]], "relaxed_in": "r²SCAN+rVV10", "starting_structure": "a calculated one from the Alexandria database"}, "values": {"neel_temperature_K": null}, "ground_state": {"method": "r²SCAN+rVV10", "program": "dft", "energy_above_hull_meV_per_atom": 24, "magnetic_order": "antiferromagnetic", "kind_of_order_is_decided_in_this_method": false}, "notes_on_the_results": {"notes": ["Because of the f moments of Pu, none of the figures below is given as a value.", "They are fitted to E = −Σ J e·e over pairs of unit vectors, so a positive J favours parallel spins. There are 2 couplings, out to 9.7 Å, which take in those of longer bonds. The fit misses the energies by 0.00 meV per spin, where those energies span 2.9 meV per spin. The spins are Pu 4.0 μB, by the orders' net moments. Spin–orbit coupling is left out, and the functional describes the f moments of Pu badly, so what follows may be far from the truth.", "The chief couplings in meV, each with the first atom's number of such neighbours and how their spins lie: Pu–Pu +0.65 (6 at 8.37 Å, parallel), −0.07 (6 at 9.69 Å, opposed).", "All of one atom's couplings add up to: Pu +4.30 meV. In such a sum each counts as positive where it favours this order. In the model, parallel spins lie 0.40 meV per spin above this order, with the structure held.", "In the model this order is stable against every small turn, so no spiral, canting or other order lies lower.", "In a classical Monte Carlo (UppASD) it orders at 12 K, against 17 K in mean field. The order's stiffness depends on distant couplings, which stand in for all longer ones, so the Monte Carlo's figure is rough. The Curie–Weiss temperature is +14 K for these classical spins.", "Magnons, by UppASD's linear spin-wave theory without anisotropy: their band is 3.1 meV wide, and long waves travel at 0.58 km/s in the fastest direction and 0.26 in the slowest. But the long waves depend too much on distant couplings for that to be given as a value.", "The remaining notes are on the crystal's structure and ground state.", "The ground state's moments on plutonium are the spins alone, without the orbital moments that spin–orbit coupling brings. The real moments on plutonium, and their order, may be quite different, or they may vanish.", "The magnetic order is undecided, since the lowest states are too close to rank with confidence.", "The ground state's band edges weren't searched for again with spin–orbit coupling, so its gap with that may be too wide."]}, "run_times": {"this_property": ["r²SCAN+rVV10 single point, 6 runs (30 atoms, spin-polarised): from 1.8 min (25 k-points) to 3.6 min (24 k-points) on 16 vCPUs (Intel Xeon), summing to 16 min.", "UppASD, classical Heisenberg Monte Carlo temperature scan with the model's ground state and spin waves (2 spins and 12 couplings per cell, supercells of some thousands of spins): 18 s on 16 vCPUs (Intel Xeon).", "Together these used 4.3 vCPU-hours."]}}